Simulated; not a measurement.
{"formula": "Y2AlSi2", "space_group": "Immm", "property": "a calculation that gave no result", "of": {"calculation": "a search for hops in a learned potential", "settings": {"ion": "Si", "by": "vacancy"}}, "method": {"name": "a search for hops in a learned potential, for the crystal as relaxed in r²SCAN", "program": "UPET 0.3.1, and the DFT code"}, "structure": {"cell": {"a": 4.076, "b": 5.706, "c": 8.755}, "sites": [["Y", "4i", 0, 0, 0.2894], ["Al", "2b", 0, 0.5, 0.5], ["Si", "4g", 0, 0.2898, 0]], "relaxed_in": "r²SCAN", "starting_structure": "a measured one from the Crystallography Open Database"}, "ground_state": {"method": "r²SCAN", "program": "dft", "energy_above_hull_meV_per_atom": 0, "magnetic_order": "none"}, "notes_on_the_results": {"notes": ["No barrier is given for Si by vacancies, since the lowest path that was found between Si's own sites needs a hop of 3.31 Å, while Al's lie 2.62 Å from them, so that a cycle of jumps through those, which isn't tried, may be lower. So DFT had no sound path to calculate. The search ran in the learned potential PET-MAD, in a supercell of 60 atoms that repeats every 10.5 Å, with the crystal's lattice held. The vacancy and its saddles were then relaxed again in a cell of 240 atoms (16.7 Å), whose energies are given. Energies are counted from the vacancy's lowest form. The lowest hops are one of 2.40 Å along b, with its saddle at 0.76 eV; one of 3.31 Å along b, at 2.28 eV; one of 4.08 Å along a, at 3.16 eV; one of 4.85 Å, at 4.28 eV; one of 5.61 Å along ⟨111⟩, at 4.47 eV. Of 7 candidate hops, 5 were followed to a saddle. The search dropped 1 of the 7 beforehand, for lying over about 5 eV halfway or for sliding to another resting place. As the potential relaxes them, without DFT, the hops that it followed to a saddle cross the crystal along b at 2.28 eV, which fails a check and may be far off. That figure doesn't count as a value. Every barrier, place, length and energy here, but the perfect crystal's, comes from structures that the learned potential relaxed and DFT didn't. Within one search, any second potential only recalculates the energies, with no atom moved, and its figures aren't given here."]}, "run_times": {"this_calculation": ["The learned potential PET-MAD, relaxations and nudged elastic bands for a vacancy's hops, then single points of the smaller cell in PET-OMat (59 atoms, at least 5 paths, minima and saddles relaxed again with 239 atoms): 9.9 min on 16 vCPUs (Intel Xeon)."]}}